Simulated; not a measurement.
{"formula": "Cu2GaAlTe4", "space_group": "I-4", "property": "point defect", "of": {"defect": "Mg on Al's site"}, "method": {"name": "HSE06 supercell at one k-point, with the atoms held where r²SCAN+rVV10 left them after a search in PBEsol, and corrected for its size", "program": "VASP 6.6.1, with our DFT code for the band gap and the permittivities, and pydefect 0.10.1 for the correction", "known_error": "Only two deep acceptors' levels were checked, which were 0.06 and 0.13 eV deeper than measured."}, "notes": ["Charges from +1 to −1 were calculated, in a supercell of 48 atoms whose images lie 11.2 Å apart. There, at one mean-value k-point, away from Γ, VASP relaxed six defect structures with PBEsol, and then, with r²SCAN+rVV10, the best at each charge that the defect held. A relaxation stops, often at its first step in the second functional, once it is predicted to gain under 4 meV more in the first or 8 meV in the second, and that gain is counted. One that runs out of steps may have up to 50 meV left. The size correction (after Kumagai and Oba) uses a static permittivity of 11.4 to 12.0 by axis.", "Only the nearest neighbours are listed, so longer bonds may be left out.", "A shallow level's depth isn't the hybrid's own, since the model takes its mass and permittivity from the study in r²SCAN.", "The remaining notes are on the crystal's structure and ground state.", "r²SCAN+rVV10 puts Cu's and Ag's filled d levels too high, so such a compound's gap is typically 0.6 to 1.1 eV too narrow, and can close.", "With spin–orbit coupling a gap in r²SCAN+rVV10 is usually too narrow, so it needn't be nearer the real one than the gap without."], "caution": "Some of these results are doubtful; see the notes after them.", "structure": {"cell": {"a": 6.009, "c": 11.95}, "sites": [["Cu", "2a", 0, 0, 0], ["Cu", "2c", 0, 0.5, 0.25], ["Ga", "2b", 0, 0, 0.5], ["Al", "2d", 0, 0.5, 0.75], ["Te", "8g", 0.2395, 0.2497, 0.1253]], "relaxed_in": "r²SCAN+rVV10", "starting_structure": "a calculated one from the Open Quantum Materials Database"}, "values": {"host_band_gap_eV": 1.59, "stable_charges": [0, -1], "transition_levels": [{"charges": "0/-1", "above_valence_band_eV": 0.04, "below_conduction_band_eV": 1.55, "kind": "shallow acceptor"}]}, "ground_state": {"method": "r²SCAN+rVV10", "program": "our DFT code", "energy_above_hull_meV_per_atom": 1, "magnetic_order": "none"}, "notes_on_the_results": {"notes": ["VASP then ran HSE06 on two of the defect's structures and on the perfect cell, with the atoms held. Those are the states that were stable in r²SCAN or might become so, and the hybrid hasn't tested any other charge. The valence-band top is the perfect cell's highest level, moved by r²SCAN's step from its k-point to the true top, and the gap of 1.6 eV is HSE06's by our DFT code. These values leave out spin–orbit coupling, which narrows the ground state's gap by 0.16 eV.", "As the Fermi level rises through the gap, the defect's charge goes from 0 to −1. (0/−1) is shallow: no deeper state of its hole was found, and a hydrogen-like model with a calculated band mass of 0.38 free-electron masses binds it by roughly 0.038 eV. No positive state was found to be stable in the gap.", "Counting from the valence-band top, the study from r²SCAN+rVV10's energies, in the same gap, has (0/−1) shallow, about 0.038 eV from the valence-band top by a hydrogen-like model.", "At a charge of −1, it has 4 Te at 2.72 Å, where Al had 4 Te at 2.63 Å.", "In HSE06 some of the charge is in a band at a charge of 0, so that state is left out.", "These further numbers aren't settled. A state at a charge of 0 isn't counted, since some of the charge is in a band. If it is counted, then by HSE06's own states, at 0 and −1, (0/−1) lies 0.13 eV above the valence-band top. The energy of so spread a hole depends on the cell. At its one k-point, the perfect crystal's highest filled level lies 0.17 eV below the valence-band top, and the hole gains up to 0.10 eV by exchange with itself."]}, "run_times": {"this_property": ["Our DFT code, r²SCAN single point, 2 runs (8 atoms): 13 s (4×4×4 k-mesh) and 22 s (200 k-points) on 4 vCPUs.", "Our DFT code, r²SCAN single point with band energies, 3 runs (8 atoms): from 12 s (5×5×5 k-mesh, bands at 4 k-points) to 27 s (4×4×4 k-mesh, bands at 62 k-points) on 4 vCPUs (AMD EPYC), summing to 55 s.", "Our DFT code, HSE06 single point with band energies (8 atoms, 75 k-points, bands at 4 k-points): 96 s on 16 vCPUs (AMD EPYC).", "Our DFT code, r²SCAN DFPT Γ-point phonons, permittivity and Born charges with their ground state (8 atoms, 5×5×5 k-mesh, 8×8×8 k-mesh for the density and further k-points of its own for the field's response): 89 s on 16 vCPUs (AMD EPYC).", "pydefect, finite-size charge corrections, 6 runs: 2 to 3 s each on 4 vCPUs, summing to 13 s.", "Its runs, timed or not, include those on the perfect crystal, and the semilocal search for the defect's structures."]}}